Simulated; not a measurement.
{"formula": "NaSmSe2", "space_group": "R-3m", "property": "point defect", "of": {"defect": "Zr on Sm's site"}, "method": {"name": "HSE06 supercell at one k-point, with the atoms held where r²SCAN+rVV10 left them after a search in PBEsol, and corrected for its size", "program": "VASP 6.6.1, with our DFT code for the band gap and the permittivities, and pydefect 0.10.1 for the correction"}, "notes": ["Charges from +1 to −1 were calculated, in a supercell of 48 atoms whose images lie 11.1 Å apart. There, at one mean-value k-point, away from Γ, VASP relaxed ten defect structures with PBEsol, and then, with r²SCAN+rVV10, the best at each charge that the defect held. A relaxation stops, often at its first step in the second functional, once it is predicted to gain under 4 meV more in the first or 8 meV in the second, and that gain is counted. One that runs out of steps may have up to 50 meV left. The size correction (after Kumagai and Oba) uses a static permittivity of 9.2 to 16.2 by axis.", "VASP then ran HSE06 on four of the defect's structures and on the perfect cell, with the atoms held. Those are the states that were stable in r²SCAN or might become so, with any other spin that lay lowest in PBEsol but that neither of the two could hold, and the hybrid hasn't tested any other charge. The valence-band top is the perfect cell's highest level, moved by r²SCAN's step from its k-point to the true top, and the gap of 2.5 eV is HSE06's by our DFT code. The 4f electrons of Sm are held in the core, so any band edge, level or trapping that they would bring is left out.", "Where Zr has a partly filled d or f shell, its levels are less sure, since its structures and spins come from semilocal functionals, and a hybrid too can misplace such a shell.", "Only the nearest neighbours are listed, so longer bonds may be left out.", "The remaining notes are on the crystal's structure and ground state.", "Sm is calculated as trivalent, with its 4f electrons held in the core, so their moment and levels are left out. Its PAW file is pslibrary's, regenerated with an added f projector that was set by agreement with VASP.", "Sm's empty 4f level may really lie below the conduction band, and narrow the gap.", "The gap in r²SCAN+rVV10 is usually too narrow, unless a real 4f level lies inside it."], "caution": "Some of these results are doubtful; see the notes after them.", "values": {"host_band_gap_eV": 2.54, "stable_charges": [1, 0], "further_charges_may_be_stable": true, "transition_levels": [{"charges": "+1/0", "above_valence_band_eV": 2.16, "below_conduction_band_eV": 0.38}]}, "structure": {"cell": {"a": 4.191, "c": 20.617}, "sites": [["Na", "3a", 0, 0, 0], ["Sm", "3b", 0, 0, 0.5], ["Se", "6c", 0, 0, 0.2458]], "relaxed_in": "r²SCAN+rVV10", "starting_structure": "a calculated one from the Materials Project"}, "ground_state": {"method": "r²SCAN+rVV10", "program": "our DFT code", "energy_above_hull_meV_per_atom": 0, "magnetic_order_without_4f_moments": "none"}, "notes_on_the_results": {"notes": ["As the Fermi level rises through the gap, the defect's charge goes from +1 to 0. (+1/0) lies 2.16 eV above the valence-band top and 0.38 eV below the conduction-band bottom. No negative state was found to be stable in the gap (but no starting structure put a second electron into the first one's distortion).", "Counting from the valence-band top, the study from r²SCAN+rVV10's energies, in the same gap, has (+1/0) at 2.04 eV. That study's energy at a charge of 0 isn't plain r²SCAN's, whose self-interaction tends to spread a carrier. The trapped electron's energy is taken from its orbital, as calculated in the same structure without that carrier.", "At a charge of +1, it has 6 Se at 2.74 Å, where Sm had 6 Se at 2.92 Å. At a charge of 0, with one unpaired electron and 80% of the atoms' spin on one Zr, it has 6 Se at 2.77 to 2.81 Å, where Sm had 6 Se at 2.92 Å.", "With self-interaction taken out, the study in r²SCAN traps an electron 0.50 eV from the conduction-band bottom, at a charge of 0. Methods can differ by half an eV or more on such a carrier, even on one structure.", "HSE06 often makes so wide a gap too narrow, by a few tenths of an eV or, in the widest, by over 2 eV, so levels may lie further from one edge or both than is given, and one just inside the true gap may be missed.", "The remaining notes are on the crystal's structure and ground state.", "An estimate puts this formula's other structure higher. It rests on a stored DFT result in VASP's r²SCAN+rVV10, shifted by a fit to the scale of our DFT code's r²SCAN+rVV10. Only the shift depends on a structure that a learned potential relaxed."], "on_the_method": {"known_error": "Twenty donors' levels were 0.13 eV from measured ones on average, but the eight deeper than 0.1 eV were 0.3 off and the worst 1.2."}}, "run_times": {"this_property": ["Our DFT code, r²SCAN single point, 2 runs (4 atoms): 6 s (108 k-points) and 8 s (392 k-points) on 4 vCPUs (AMD EPYC).", "Our DFT code, r²SCAN single point with band energies, 3 runs (4 atoms): from 5 s (196 k-points, bands at 4 k-points) to 9 s (108 k-points, bands at 68 k-points) on 4 vCPUs (AMD EPYC), summing to 20 s.", "Our DFT code, HSE06 single point with band energies (4 atoms, 108 k-points, bands at 1 k-point): 18 s on 16 vCPUs (AMD EPYC).", "Our DFT code, r²SCAN DFPT Γ-point phonons, permittivity and Born charges with their ground state (4 atoms, 196 k-points, 256-point k-mesh for the field's response in a reduced basis, 1,944-point k-mesh for the sum of the electric susceptibility): 4.8 min on 4 vCPUs (AMD EPYC).", "pydefect, finite-size charge corrections, 17 runs: 2 to 4 s each on 4 vCPUs (AMD EPYC), summing to 39 s.", "Its runs, timed or not, include those on the perfect crystal, and the semilocal search for the defect's structures."]}}